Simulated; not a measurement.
{"guest": "P", "face": "CoSi₂(111)", "about": "P on the face and between the atoms under it. That bears on whether it gathers at the face of a growing film of CoSi2, or is buried in it. The face was cut from the crystal with a = 5.35 Å, with Si outermost. ", "coverage": "1 P atom in the cell, or 2.0 on each nm²", "method": "Plane-wave PAW DFT in VASP 6.6.1, with its usual datasets at 450 eV. rev-vdW-DF2 made the structures, from the proposals of the learned potential PET-MAD. RPBE, BEEF-vdW and r²SCAN+rVV10 are single points on those, with all lengths scaled to each one's own lattice. The face is an ideal one, in a small cell with no other defect, and energies are electronic unless they say otherwise. The slab is Co16Si32, 10.7 Å thick with its lowest 12 atoms held, in a cell of 0.50 nm² by 24.3 Å. Its k-mesh is 3×3 for structures and 5×5 for energies, which are extrapolated from a Gaussian smearing of 0.2 eV, and have a dipole correction. The slab's runs have no spin, and each state was tested for a magnet from one start in rev-vdW-DF2. Against rev-vdW-DF2's, lengths are +0.7% in RPBE, +0.2% in BEEF-vdW, -0.7% in r²SCAN+rVV10. A depth is measured from the surface that a ball of radius 4 Å traces as it rolls over the film's nuclei. An atom is on the face where that is negative, shallow down to 2.58 Å, and deep from there to 5.16 Å.", "search": "PET-MAD relaxed 57 starts of the atom, on the face and under it, and found 8 minima that leave the other atoms on their sites. DFT relaxed the lowest few of each zone, and also started in up to three shallow holes where PET-MAD has no minimum. A zone's state is the lowest that ended there. Any structure in which whole planes of the film had slid was set aside, even if lower, since these values are for the unfaulted film. PET-MAD then tried 53 bands between near minima, and 48 pushes of the atom. A top is the highest saddle that DFT converged on the lowest route that was found between two states, and was followed down on both sides. A route may begin at any site on the face whose depth is less than −0.8 Å, since moves along the face are taken to be easier. A lower state or route may exist, and a hop this near the face needn't have the bulk's barrier.", "known_errors": ["Our check against measurements, mostly quoted ones, had only lone atoms in pure metals, with no halogen and only two on a lattice site. It added the interstitials' zero-point energies. For the deepest H's energy against the enthalpy of solution in the bulk, in 14 cases (H), rev-vdW-DF2 was off by a mean 0.11 eV (24% of their mean size), and by 21% in the changes between them, which met our mark. The first figure is 42% in RPBE, 52% in BEEF-vdW and 23% in r²SCAN+rVV10. For the face's state against the deepest, beside the enthalpy of segregation, in 15 cases (C, S, Si and H), rev-vdW-DF2 was off by a mean 0.29 eV (23% of their mean size), and by 56% in the changes between them, which missed our mark. The first figure is 25% in RPBE, 25% in BEEF-vdW and 30% in r²SCAN+rVV10. Those on a lattice site were off by 0.70 eV (50%) and 0.75 eV (79%), against measurements that we had marked beforehand as weak.", "For the barriers against measured ones, most of which are of diffusion in the bulk and were set beside the inner hop's, in 15 cases (C, H, N and O), rev-vdW-DF2 was off by a mean 0.24 eV (18% of their mean size), and by 34% in the changes between them, which missed our mark. The first figure is 17% in RPBE, 19% in BEEF-vdW and 19% in r²SCAN+rVV10.", "In random samples, the differences between a case's states and tops moved by a mean 0.01 eV (1% of their mean size) and at most 0.10 eV, in 174 cases, with two more k-points each way in rev-vdW-DF2. Lone atoms' formation energies then moved by a mean 0.01 eV (1% of their mean size) and at most 0.14 eV, in 171 cases. The Bader charges' grid wasn't tested.", "Our DFT code, a second code with its own datasets, differed on the energies between states and tops by a mean 0.02 eV (1% of their mean size) and at most 0.14 eV, in 122 cases, and in r²SCAN+rVV10 by a mean 0.02 eV (1% of their mean size) and at most 0.15 eV, in 122 cases. It didn't repeat the formation energies.", "On lattice sites, a larger slab moved those differences in rev-vdW-DF2 by a mean 0.11 eV (13% of their mean size) and at most 0.53 eV, in 18 cases, and the formation energies by a mean 0.09 eV (5% of their mean size) and at most 0.59 eV, in 20 cases.", "Between the atoms, a larger slab moved those differences in rev-vdW-DF2 by a mean 0.08 eV (4% of their mean size) and at most 0.37 eV, in 9 cases, and the formation energies by a mean 0.05 eV (4% of their mean size) and at most 0.20 eV, in 9 cases.", "With three times the starts, on the same potential, 1 of 119 states and 1 of 15 tops were new or over 0.05 eV lower."], "states": {"on the face": {"formation_energy_eV": {"from": "PH3 less 3/2 H2, in the gas", "rev-vdW-DF2": -0.63, "RPBE": -0.24, "BEEF-vdW": -0.54, "r²SCAN+rVV10": -0.55, "range": "0.39 eV, 80% of their mean size", "signs": "agree"}, "in_rev-vdW-DF2": {"depth_Å": -1.79, "height_over_the_clean_face's_outermost_atoms_Å": 1.36, "nearest_neighbours_Å": {"Co": [2.3], "Si": [2.43, 2.43, 2.43]}, "bader_charge_e": -0.65, "largest_move_of_a_film_atom_Å": 0.25, "strain_energy_of_the_film_without_its_guests_on_the_structures_mesh_eV": 0.38, "wavenumbers_cm-1": "175 178 299", "it_and_its_neighbours_Å": "P 0.00 0.00 1.36; Co 0.00 0.00 -0.94; Si 1.81 -1.04 0.10; Si 0.00 2.09 0.11; Si -1.81 -1.04 0.10"}}, "shallow": {"formation_energy_eV": {"from": "PH3 less 3/2 H2, in the gas", "rev-vdW-DF2": 2.49, "RPBE": 2.84, "BEEF-vdW": 2.49, "r²SCAN+rVV10": 2.97, "range": "0.48 eV, 18% of their mean size", "signs": "agree"}, "energy_over_that_on_the_face_eV": {"rev-vdW-DF2": 3.12, "RPBE": 3.08, "BEEF-vdW": 3.03, "r²SCAN+rVV10": 3.51, "range": "0.48 eV, 15% of their mean size", "signs": "agree"}, "in_rev-vdW-DF2": {"depth_Å": 1.78, "height_over_the_clean_face's_outermost_atoms_Å": -1.93, "nearest_neighbours_Å": {"Si": [2.18, 2.42, 2.42, 2.43, 2.59, 2.59], "Co": [2.26, 2.28, 2.28]}, "bader_charge_e": -0.89, "largest_move_of_a_film_atom_Å": 0.53, "strain_energy_of_the_film_without_its_guests_on_the_structures_mesh_eV": 1.52, "wavenumbers_cm-1": "311 329 341", "it_and_its_neighbours_Å": "P 0.00 0.00 -1.93; Si -1.77 -1.02 -1.16; Co -1.32 -0.76 -3.60; Co -1.41 1.28 -0.68; Co 0.40 -1.86 -0.68; Si -1.50 1.53 -3.05; Si 0.57 -2.07 -3.05; Si 0.58 0.34 0.40; Si 0.50 2.48 -1.36; Si 2.40 -0.80 -1.36"}}, "deep": {"formation_energy_eV": {"from": "PH3 less 3/2 H2, in the gas", "rev-vdW-DF2": 2.54, "RPBE": 2.88, "BEEF-vdW": 2.54, "r²SCAN+rVV10": 3.02, "range": "0.48 eV, 17% of their mean size", "signs": "agree"}, "energy_over_that_on_the_face_eV": {"rev-vdW-DF2": 3.17, "RPBE": 3.11, "BEEF-vdW": 3.08, "r²SCAN+rVV10": 3.57, "range": "0.49 eV, 15% of their mean size", "signs": "agree"}, "in_rev-vdW-DF2": {"depth_Å": 4.65, "height_over_the_clean_face's_outermost_atoms_Å": -5.03, "nearest_neighbours_Å": {"Si": [2.18, 2.41, 2.41, 2.49, 2.57, 2.57], "Co": [2.27, 2.29, 2.29]}, "bader_charge_e": -0.85, "largest_move_of_a_film_atom_Å": 0.51, "strain_energy_of_the_film_without_its_guests_on_the_structures_mesh_eV": 1.44, "wavenumbers_cm-1": "305 318 345", "it_and_its_neighbours_Å": "P 0.00 0.00 -5.03; Si 0.00 2.06 -4.31; Co 0.00 1.52 -6.72; Co 1.79 0.59 -3.72; Co -1.79 0.59 -3.72; Si -2.08 0.53 -6.12; Si 2.08 0.53 -6.12; Si 0.00 -0.62 -2.61; Si -1.89 -1.65 -4.49; Si 1.89 -1.65 -4.49"}}}, "barriers": {"rates": "By transition-state theory for one atom, at kT/h over the highest in free energy of the top and the two states, with no tunnelling or count of equivalent paths. Only that atom vibrates, harmonically and as in rev-vdW-DF2, with modes under 50 cm⁻¹ raised to that. At a top it has the two modes across its own motion.", "°C": [200, 300, 400], "from the face to the shallow state": {"route": "PET-MAD's route has 5 saddles, of which DFT tried the highest 1. DFT tried the tops of 2 routes.", "inward": {"barrier_eV": {"rev-vdW-DF2": 3.2, "RPBE": 3.15, "BEEF-vdW": 3.14, "r²SCAN+rVV10": 3.56, "range": "0.42 eV, 13% of their mean size"}, "rev-vdW-DF2_zero_point_change_to_the_top_eV": 0.0, "rev-vdW-DF2_prefactor_at_300_°C_per_s": "2.4e+12", "log10_rate_constant_per_s": {"rev-vdW-DF2": [-21.7, -15.8, -11.6], "RPBE": [-21.2, -15.3, -11.2], "BEEF-vdW": [-21.1, -15.3, -11.2], "r²SCAN+rVV10": [-25.5, -18.9, -14.2], "range": [4.4, 3.6, 3.0]}}, "outward": {"no_single_barrier_or_rate": "On PET-MAD the route passes a minimum 2.8 eV under this state, at a depth of 1.1 Å, from which it has to climb 2.1 eV. If it is that deep, it would hold the atom, and the top's height wouldn't give the time that this way takes.", "top_over_this_state_eV": {"rev-vdW-DF2": 0.08, "RPBE": 0.07, "BEEF-vdW": 0.12, "r²SCAN+rVV10": 0.04, "range": "0.08 eV, of values near zero"}}, "top_in_rev-vdW-DF2": {"depth_Å": 1.74, "height_over_the_clean_face's_outermost_atoms_Å": -1.96, "nearest_neighbours_Å": {"Si": [2.17, 2.37, 2.37, 2.44], "Co": [2.2, 2.3, 2.3]}, "bader_charge_e": -0.95, "largest_move_of_a_film_atom_Å": 0.79, "strain_energy_of_the_film_without_its_guests_on_the_structures_mesh_eV": 1.82, "wavenumbers_cm-1": "318 368", "it_and_its_neighbours_Å": "P 0.00 0.00 -1.96; Si -1.58 -0.91 -0.78; Co -1.18 -0.68 -3.69; Co 0.53 -1.81 -0.64; Co -1.30 1.37 -0.64; Si 0.71 -1.99 -3.05; Si -1.36 1.61 -3.05; Si 0.71 0.41 0.34"}, "minima_on_its_two_sides_in_rev-vdW-DF2": {"outer": {"is": "with one of the film's atoms moved by over 1.5 Å", "depth_Å": 2.04, "eV_against_the_top_on_the_structures_mesh": -2.67}, "inner": {"is": "shallow", "depth_Å": 1.78, "eV_against_the_top_on_the_structures_mesh": -0.07}}}, "from the shallow state to the deep state": {"route": "PET-MAD's route has 6 saddles, of which DFT tried the highest 4. DFT tried the tops of 3 routes.", "inward": {"no_single_barrier_or_rate": "Past its top, the route falls to a minimum 1.82 eV under the state that it leads to, at a depth of 3.1 Å, in rev-vdW-DF2 on the structures' mesh. That minimum would hold the atom, and the top's height wouldn't give the time that this way takes.", "top_over_this_state_eV": {"rev-vdW-DF2": 0.6, "RPBE": 0.59, "BEEF-vdW": 0.69, "r²SCAN+rVV10": 0.67, "range": "0.10 eV, 16% of their mean size"}}, "outward": {"no_single_barrier_or_rate": "In rev-vdW-DF2 on the structures' mesh, the route passes a minimum 1.82 eV under this state, at a depth of 3.1 Å, from which it has to climb 2.38 eV. That minimum would hold the atom, and the top's height wouldn't give the time that this way takes.", "top_over_this_state_eV": {"rev-vdW-DF2": 0.54, "RPBE": 0.55, "BEEF-vdW": 0.64, "r²SCAN+rVV10": 0.62, "range": "0.10 eV, 17% of their mean size"}}, "top_in_rev-vdW-DF2": {"depth_Å": 3.31, "height_over_the_clean_face's_outermost_atoms_Å": -3.36, "nearest_neighbours_Å": {"Co": [2.08, 2.29], "Si": [2.09, 2.26, 2.32]}, "bader_charge_e": -1.17, "largest_move_of_a_film_atom_Å": 0.82, "strain_energy_of_the_film_without_its_guests_on_the_structures_mesh_eV": 3.64, "wavenumbers_cm-1": "284 375", "it_and_its_neighbours_Å": "P 0.00 0.00 -3.36; Co -1.85 -0.92 -3.58; Si 1.25 0.64 -4.91; Si 0.54 -2.04 -2.55; Co 0.42 2.25 -3.47; Si -1.68 1.41 -2.61"}, "minima_on_its_two_sides_in_rev-vdW-DF2": {"outer": {"is": "with one of the film's atoms moved by over 1.5 Å", "depth_Å": 4.18, "eV_against_the_top_on_the_structures_mesh": -0.71}, "inner": {"is": "with one of the film's atoms moved by over 1.5 Å", "depth_Å": 3.09, "eV_against_the_top_on_the_structures_mesh": -2.38}}}}, "doubts": ["Some of these results are doubtful; see the notes after them."], "notes_on_the_results": {"doubts": ["The shallow state isn't the lowest that was found. A structure with one of the film's atoms moved by over 1.5 Å lies 2.60 eV lower, in rev-vdW-DF2 on the structures' mesh, and such structures weren't sought for themselves.", "The deep state isn't the lowest that was found. A structure with one of the film's atoms moved by over 1.5 Å lies 1.82 eV lower, in rev-vdW-DF2 on the structures' mesh, and such structures weren't sought for themselves.", "The top before the deep state has a whole plane of the film shifted sideways by 0.3 Å, so its energy may depend on the slab's size.", "The top before the deep state has a minimum on its outer side that lies 0.09 eV under that side's state, so the barrier from there is that much higher."]}, "run_times": ["rev-vdW-DF2 single points on a crystal at several volumes in VASP (3 atoms): 390 s on 16 vCPUs (AMD EPYC).", "RPBE single points on a crystal at several volumes in VASP (3 atoms): 37 s on 16 vCPUs (AMD EPYC).", "BEEF-vdW single points on a crystal at several volumes in VASP (3 atoms): 445 s on 16 vCPUs (AMD EPYC).", "r²SCAN+rVV10 single points on a crystal at several volumes in VASP (3 atoms): 148 s on 16 vCPUs (AMD EPYC).", "a search with the learned potential PET-MAD, 6 runs (48 to 49 atoms): 16 to 2,973 s each on 16 vCPUs (AMD EPYC, Intel Xeon).", "rev-vdW-DF2 relaxation of a slab in VASP, with the learned potential PET-MAD choosing the steps, 12 runs (48 to 49 atoms): 274 to 967 s each on 16 vCPUs (AMD EPYC, Intel Xeon).", "rev-vdW-DF2 single point on a slab in VASP, with Bader's charges by critic2, 8 runs (48 to 49 atoms): 238 to 639 s each on 16 vCPUs (AMD EPYC, Intel Xeon).", "RPBE, BEEF-vdW and r²SCAN+rVV10 single points on a slab in VASP, 6 runs (48 to 49 atoms): 1,476 to 2,256 s each on 16 vCPUs (AMD EPYC).", "rev-vdW-DF2 test for spin in VASP (48 atoms): 543 s on 16 vCPUs (Intel Xeon).", "rev-vdW-DF2 test for spin, force constants of a guest, and single point without it in VASP, 5 runs (49 atoms): 747 to 1,369 s each on 16 vCPUs (AMD EPYC).", "rev-vdW-DF2 search for a saddle in VASP, with the learned potential PET-MAD choosing the steps, 11 runs (49 atoms): 468 to 1,096 s each on 16 vCPUs (AMD EPYC, Intel Xeon).", "rev-vdW-DF2 relaxations from a saddle's two sides in VASP, with the learned potential PET-MAD choosing the steps, 3 runs (49 atoms): 1,173 to 1,854 s each on 16 vCPUs (AMD EPYC).", "rev-vdW-DF2 band between two minima in VASP, with the learned potential PET-MAD choosing the steps (49 atoms): 2,802 s on 32 vCPUs (AMD EPYC).", "rev-vdW-DF2 relaxation of a molecule, and its single points in four functionals, in VASP, 2 runs (2 to 4 atoms): 132 to 197 s each on 16 vCPUs (AMD EPYC)."]}